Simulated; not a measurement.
{"formula": "Mn2VO3(PO4)", "space_group": "Cm", "property": "surface energy and band edges", "of": {"face": "(1 1 -1)", "terminations": ["O (out of OP), with half a plane of O at 1.25 Å and V at 1.39 Å beneath it as cut", "half a plane of O, with O at 1.12 Å, P (out of OP) at 1.26 Å and O at 1.60 Å beneath it as cut"]}, "method": {"name": "r²SCAN+U (U = 1.7 eV on Mn and 1 eV on V) on a slab", "program": "dft"}, "notes": ["The cut isn't flat, but goes round some atoms.", "The cut breaks 17.3 Mn–O (2.07 to 2.29 Å) bonds per nm², for the two new faces together.", "The slab's two sides differ, so its energy and stress are their means, and any pair of numbers is in the order of the terminations.", "With a U, the d or f electrons at a face may have several states, and no other was sought.", "The slab is bare and stoichiometric. A learned potential (PET-OMat) chose its cut.", "The remaining notes are on the crystal's structure and ground state.", "In our tests on oxides of divalent Mn or Ni, the gap in r²SCAN with a U was mostly too narrow, by up to 1.8 eV.", "r²SCAN+U can choose the wrong magnetic order, or give one to a crystal that really has none."], "caution": "Some of these results are doubtful; see the notes after them.", "values": {"mean_surface_energy_J_per_m2": null, "ionisation_energy_eV": null, "electron_affinity_eV": null}, "structure": {"cell": {"a": 6.581, "b": 8.641, "c": 4.781, "beta": 102.82}, "sites": [["Mn", "4b", 0, 0.1919, 0], ["V", "2a", 0.2712, 0, 0.5934], ["P", "2a", 0.7306, 0, 0.4071], ["O", "2a", 0.1245, 0, 0.2522], ["O", "2a", 0.5298, 0, 0.5276], ["O", "2a", 0.9106, 0, 0.6767], ["O", "4b", 0.2325, 0.3537, 0.2259], ["O", "4b", 0.2649, 0.1647, 0.7868]], "relaxed_in": "r²SCAN+U (U = 1.7 eV on Mn and 1 eV on V)", "starting_structure": "a calculated one from the Materials Project", "slab": {"atoms": 55, "thickness_A": 19.1, "surface_cell": {"a": 5.43, "b": 6.74, "gamma": 108.0}}}, "ground_state": {"method": "r²SCAN+U", "program": "dft", "energy_above_hull_meV_per_atom": 0, "magnetic_order": "ferromagnetic"}, "notes_on_the_results": {"notes": ["As cut, the slab has an electric field inside, from a polar cut or from charge that passes between its sides, and it wasn't relaxed. Another termination of this face needn't have one. Such a field tilts a slab's levels, and makes its energy depend on its thickness. So its figures are unreliable, and none is given as a value."], "on_the_method": {"known_error": "None applies, since it gives no value."}}, "run_times": {"this_property": ["The learned potential PET-OMat, first guess at the structure, which DFT may not use (11 atoms): 10 s on 4 vCPUs (AMD EPYC).", "The learned potential PET-OMat, screening and relaxations of candidate slabs, 5 runs (at most 96 atoms): from 81 s (1 face) to 7.6 min (13 faces) on 16 vCPUs, summing to 16 min.", "r²SCAN+U single point, 15 runs (spin-polarised): from 20 s (22 atoms, 72 k-points) to 9.6 min (110 atoms, 63 k-points, cell with vacuum) on 16 vCPUs (AMD EPYC), summing to 39 min.", "r²SCAN+U single point, 5 runs (spin-polarised): from 23 s (11 atoms, 96 k-points) to 40 s (33 atoms, 6 k-points, cell with vacuum) on 4 vCPUs (AMD EPYC), summing to 2.3 min.", "r²SCAN+U relaxation in a fixed cell, 4 runs (spin-polarised, cell with vacuum): from 29 s (33 atoms, 12 k-points, 5 steps) to 2.8 min (110 atoms, 6 k-points, 8 steps) on 16 vCPUs (AMD EPYC), summing to 6.3 min.", "r²SCAN+U single point with band energies, 2 runs (20 k-points, spin-polarised, cell with vacuum): 2.1 min (55 atoms, bands at 29 k-points) and 7.2 min (110 atoms, bands at 16 k-points) on 16 vCPUs (AMD EPYC).", "r²SCAN+U single point with band energies (11 atoms, 75 k-points, bands at 1 k-point, spin-polarised): 14 s on 4 vCPUs (AMD EPYC).", "HSE06 single point with band energies (11 atoms, 75 k-points, bands at 4 k-points, spin-polarised): 37 s on 16 vCPUs (AMD EPYC).", "HSE06 single point, 2 runs (6 k-points, spin-polarised, cell with vacuum): 84 s (33 atoms) and 5.7 min (66 atoms) on 16 vCPUs (AMD EPYC).", "Together these used 21 vCPU-hours.", "These runs were for 5 cuts of its faces together."]}}